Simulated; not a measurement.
{"material": "amorphous AlPO₄ on GaN", "family": "amorphous insulators on GaN and silicon carbide", "design": {"channel": "GaN", "host": "Al", "guest": "P", "share": 0.5, "nitrogen": 0}, "what": "one periodic stack of amorphous AlPO₄ and GaN(0001), with two interfaces", "formula": "Al20Ga120H18N120O89P20", "method": "Quenched from the melt with the learned potential PET-MAD, and partly relaxed in r²SCAN with the channel's inner planes held. The barriers use this stack's line-up, HSE06 edges for the channel, and dielectric-dependent PBE0 edges for the vibrating glass. The channel is two mirrored halves, whose backs are capped with hydrogen and face each other across a gap.", "check_against_measurements": {"summary": "Barriers for holes were compared with 18 photoemission values from three groups, mostly of simple oxides on GaN. A change of insulator within one group's values was 0.63 eV off, against 1.03 eV for predicting no change, but among the metal oxides alone it was hardly better than predicting no change. Barriers for electrons failed the same check (1.6 eV off, no better than no change), and oxynitrides, the interface's own dipole and the other properties are unchecked.", "properties": {"barrier for holes": {"bar": "missed, with an error in a change of 0.63 eV, where 0.5 was allowed and predicting no change gives 1.03", "least_change_taken_as_resolved": "0.65 eV"}}, "failed": {"barrier for electrons": "an error in a change of 1.63 eV, against a bar of 0.50 and 1.60 for predicting no change"}}, "known_limit": "Against 12 measured cases on GaN and SiC, ten of this method's conduction edges were within about 0.8 eV, as often high as low. MgO's was about 3 eV too low, and that of an oxide of Al and Ti 1.5 eV too high. So a change in the barrier for electrons between insulators was no better than predicting none.", "caveats": ["By our own rule, a cell is partly crystallised if its cations' strongest Bragg peak is over half a perfect crystal's. Glassy ones have 0.15 to 0.4 of it, and some lie between.", "The hybrid's gaps of these glasses can miss those of real films by about 2 eV either way. Silica's is 9.9 eV against a measured 8.9 (Afanas'ev and Stesmans, 2000), and MgO's barriers on GaN are 2.3 eV for holes and 0.1 for electrons, against a measured 1.2 and 2.8 (Supardan and colleagues, 2019)."], "against_photoemission": "This very pair wasn't compared. In the check's Al₂O₃ on GaN, the insulator's conduction edge over the channel's valence edge is 0.13 eV above the median of 3 series of measurements (whose values span 0.8 eV), and the barrier for holes is within 0.1 eV of the median of 2 series of measurements (whose values span 0.8 eV). In the check's Al₀.₆₄Ti₀.₃₆O₁.₆₈ on GaN, the insulator's conduction edge over the channel's valence edge is 1.55 eV above one group's measured value, and the barrier for holes is 0.66 eV above one group's measured value. This design may miss by another amount.", "quench_ps": 14.1, "partly_crystallised": false, "strongest_bragg_peak_of_the_cations": 0.254, "barriers_ev": {"electrons": 3.889, "holes": 2.022}, "r2scan_gap_at_one_k_point_ev": 1.794, "largest_force_left_ev_angstrom": 0.125, "structure_from_learned_potential": {"lattice_angstrom": [[9.567, 5.524, 0.0], [-9.567, 5.524, 0.0], [0.0, 0.0, 48.613]], "sites_fractional": [["Ga", 0.0041, 0.5009, 0.5754], ["Ga", 0.1779, 0.8447, 0.5779], ["Ga", 0.9992, 0.9995, 0.5767], ["Ga", 0.1666, 0.3332, 0.5728], ["Ga", 0.3471, 0.6712, 0.5803], ["Ga", 0.3373, 0.1744, 0.5745], ["Ga", 0.5086, 0.5057, 0.5782], ["Ga", 0.6496, 0.8193, 0.5773], ["Ga", 0.5041, 0.0094, 0.5754], ["Ga", 0.6735, 0.3362, 0.5764], ["Ga", 0.841, 0.6678, 0.5795], ["Ga", 0.8377, 0.1673, 0.5773], ["N", 0.1767, 0.6742, 0.5663], ["N", 0.3375, 0.0079, 0.5627], ["N", 0.1672, 0.1637, 0.5624], ["N", 0.3378, 0.5012, 0.5645], ["N", 0.4987, 0.8423, 0.563], ["N", 0.5044, 0.3375, 0.5634], ["N", 0.6756, 0.6679, 0.5645], ["N", 0.8258, 0.9912, 0.565], ["N", 0.6739, 0.1694, 0.5637], ["N", 0.8405, 0.5059, 0.5634], ["N", 0.0057, 0.8349, 0.5658], ["N", 0.9995, 0.3333, 0.562], ["Ga", 0.1693, 0.6684, 0.5248], ["Ga", 0.3337, 0.0007, 0.523], ["Ga", 0.1667, 0.1655, 0.5227], ["Ga", 0.3351, 0.5015, 0.5241], ["Ga", 0.4996, 0.8342, 0.5235], ["Ga", 0.5009, 0.3345, 0.5236], ["Ga", 0.6684, 0.6668, 0.5242], ["Ga", 0.8315, 0.9984, 0.5244], ["Ga", 0.6681, 0.1671, 0.5237], ["Ga", 0.8341, 0.5013, 0.5237], ["Ga", 0.0003, 0.8328, 0.5245], ["Ga", 0.9989, 0.333, 0.5227], ["N", 0.0, 0.5, 0.5106], ["N", 0.1667, 0.8333, 0.5106], ["N", 0.0, 0.0, 0.5106], ["N", 0.1667, 0.3333, 0.5106], ["N", 0.3333, 0.6667, 0.5106], ["N", 0.3333, 0.1667, 0.5106], ["N", 0.5, 0.5, 0.5106], ["N", 0.6667, 0.8333, 0.5106], ["N", 0.5, 0.0, 0.5106], ["N", 0.6667, 0.3333, 0.5106], ["N", 0.8333, 0.6667, 0.5106], ["N", 0.8333, 0.1667, 0.5106], ["Ga", 0.0, 0.5, 0.4703], ["Ga", 0.1667, 0.8333, 0.4703], ["Ga", 0.0, 0.0, 0.4703], ["Ga", 0.1667, 0.3333, 0.4703], ["Ga", 0.3333, 0.6667, 0.4703], ["Ga", 0.3333, 0.1667, 0.4703], ["Ga", 0.5, 0.5, 0.4703], ["Ga", 0.6667, 0.8333, 0.4703], ["Ga", 0.5, 0.0, 0.4703], ["Ga", 0.6667, 0.3333, 0.4703], ["Ga", 0.8333, 0.6667, 0.4703], ["Ga", 0.8333, 0.1667, 0.4703], ["N", 0.1667, 0.6667, 0.4571], ["N", 0.3333, 1.0, 0.4571], ["N", 0.1667, 0.1667, 0.4571], ["N", 0.3333, 0.5, 0.4571], ["N", 0.5, 0.8333, 0.4571], ["N", 0.5, 0.3333, 0.4571], ["N", 0.6667, 0.6667, 0.4571], ["N", 0.8333, 1.0, 0.4571], ["N", 0.6667, 0.1667, 0.4571], ["N", 0.8333, 0.5, 0.4571], ["N", 0.0, 0.8333, 0.4571], ["N", 1.0, 0.3333, 0.4571], ["Ga", 0.1667, 0.6667, 0.4169], ["Ga", 0.3333, 1.0, 0.4169], ["Ga", 0.1667, 0.1667, 0.4169], ["Ga", 0.3333, 0.5, 0.4169], ["Ga", 0.5, 0.8333, 0.4169], ["Ga", 0.5, 0.3333, 0.4169], ["Ga", 0.6667, 0.6667, 0.4169], ["Ga", 0.8333, 1.0, 0.4169], ["Ga", 0.6667, 0.1667, 0.4169], ["Ga", 0.8333, 0.5, 0.4169], ["Ga", 0.0, 0.8333, 0.4169], ["Ga", 1.0, 0.3333, 0.4169], ["N", 0.0, 0.5, 0.4037], ["N", 0.1667, 0.8333, 0.4037], ["N", 0.0, 0.0, 0.4037], ["N", 0.1667, 0.3333, 0.4037], ["N", 0.3333, 0.6667, 0.4037], ["N", 0.3333, 0.1667, 0.4037], ["N", 0.5, 0.5, 0.4037], ["N", 0.6667, 0.8333, 0.4037], ["N", 0.5, 0.0, 0.4037], ["N", 0.6667, 0.3333, 0.4037], ["N", 0.8333, 0.6667, 0.4037], ["N", 0.8333, 0.1667, 0.4037], ["Ga", 0.0, 0.5, 0.3635], ["Ga", 0.1667, 0.8333, 0.3635], ["Ga", 0.0, 0.0, 0.3635], ["Ga", 0.1667, 0.3333, 0.3635], ["Ga", 0.3333, 0.6667, 0.3635], ["Ga", 0.3333, 0.1667, 0.3635], ["Ga", 0.5, 0.5, 0.3635], ["Ga", 0.6667, 0.8333, 0.3635], ["Ga", 0.5, 0.0, 0.3635], ["Ga", 0.6667, 0.3333, 0.3635], ["Ga", 0.8333, 0.6667, 0.3635], ["Ga", 0.8333, 0.1667, 0.3635], ["N", 0.1667, 0.6667, 0.3503], ["N", 0.3333, 1.0, 0.3503], ["N", 0.1667, 0.1667, 0.3503], ["N", 0.3333, 0.5, 0.3503], ["N", 0.5, 0.8333, 0.3503], ["N", 0.5, 0.3333, 0.3503], ["N", 0.6667, 0.6667, 0.3503], ["N", 0.8333, 1.0, 0.3503], ["N", 0.6667, 0.1667, 0.3503], ["N", 0.8333, 0.5, 0.3503], ["N", 0.0, 0.8333, 0.3503], ["N", 1.0, 0.3333, 0.3503], ["H", 0.3333, 1.0, 0.3293], ["H", 0.1667, 0.1667, 0.3293], ["H", 0.3333, 0.5, 0.3293], ["H", 0.5, 0.8333, 0.3293], ["H", 0.6667, 0.6667, 0.3293], ["H", 0.6667, 0.1667, 0.3293], ["H", 0.8333, 0.5, 0.3293], ["H", 0.0, 0.8333, 0.3293], ["H", 1.0, 0.3333, 0.3293], ["Ga", 0.001, 0.5103, 0.0021], ["Ga", 0.1669, 0.845, 0.0013], ["Ga", 0.9961, 0.9972, 0.9976], ["Ga", 0.1654, 0.3296, 0.9963], ["Ga", 0.3256, 0.6602, 0.0014], ["Ga", 0.3261, 0.1505, 0.9956], ["Ga", 0.5, 0.4982, 0.0002], ["Ga", 0.6647, 0.8283, 0.0017], ["Ga", 0.4999, 0.9911, 0.0025], ["Ga", 0.6645, 0.3339, 0.0034], ["Ga", 0.8298, 0.6654, 0.0025], ["Ga", 0.8259, 0.1603, 0.9987], ["N", 0.1688, 0.6759, 0.0149], ["N", 0.3421, 0.0023, 0.0145], ["N", 0.167, 0.1651, 0.0107], ["N", 0.3291, 0.4933, 0.012], ["N", 0.4953, 0.823, 0.014], ["N", 0.4924, 0.3277, 0.0126], ["N", 0.6621, 0.6623, 0.0153], ["N", 0.8282, 0.9989, 0.0134], ["N", 0.6648, 0.1647, 0.0134], ["N", 0.8313, 0.4996, 0.0146], ["N", 0.9949, 0.8336, 0.0137], ["N", 0.9974, 0.3337, 0.0097], ["Ga", 0.1678, 0.669, 0.0542], ["Ga", 0.3347, 0.0015, 0.0539], ["Ga", 0.1676, 0.1665, 0.0517], ["Ga", 0.3328, 0.4983, 0.0528], ["Ga", 0.4994, 0.8314, 0.054], ["Ga", 0.4974, 0.332, 0.0529], ["Ga", 0.6657, 0.6659, 0.0543], ["Ga", 0.8333, 0.9999, 0.0532], ["Ga", 0.6669, 0.1661, 0.0537], ["Ga", 0.8333, 0.5004, 0.0544], ["Ga", 0.9995, 0.8341, 0.0535], ["Ga", 0.0001, 0.3327, 0.0522], ["N", 0.0, 0.5, 0.0666], ["N", 0.1667, 0.8333, 0.0666], ["N", 0.0, 0.0, 0.0666], ["N", 0.1667, 0.3333, 0.0666], ["N", 0.3333, 0.6667, 0.0666], ["N", 0.3333, 0.1667, 0.0666], ["N", 0.5, 0.5, 0.0666], ["N", 0.6667, 0.8333, 0.0666], ["N", 0.5, 0.0, 0.0666], ["N", 0.6667, 0.3333, 0.0666], ["N", 0.8333, 0.6667, 0.0666], ["N", 0.8333, 0.1667, 0.0666], ["Ga", 0.0, 0.5, 0.1069], ["Ga", 0.1667, 0.8333, 0.1069], ["Ga", 0.0, 0.0, 0.1069], ["Ga", 0.1667, 0.3333, 0.1069], ["Ga", 0.3333, 0.6667, 0.1069], ["Ga", 0.3333, 0.1667, 0.1069], ["Ga", 0.5, 0.5, 0.1069], ["Ga", 0.6667, 0.8333, 0.1069], ["Ga", 0.5, 0.0, 0.1069], ["Ga", 0.6667, 0.3333, 0.1069], ["Ga", 0.8333, 0.6667, 0.1069], ["Ga", 0.8333, 0.1667, 0.1069], ["N", 0.1667, 0.6667, 0.12], ["N", 0.3333, 1.0, 0.12], ["N", 0.1667, 0.1667, 0.12], ["N", 0.3333, 0.5, 0.12], ["N", 0.5, 0.8333, 0.12], ["N", 0.5, 0.3333, 0.12], ["N", 0.6667, 0.6667, 0.12], ["N", 0.8333, 1.0, 0.12], ["N", 0.6667, 0.1667, 0.12], ["N", 0.8333, 0.5, 0.12], ["N", 0.0, 0.8333, 0.12], ["N", 1.0, 0.3333, 0.12], ["Ga", 0.1667, 0.6667, 0.1603], ["Ga", 0.3333, 1.0, 0.1603], ["Ga", 0.1667, 0.1667, 0.1603], ["Ga", 0.3333, 0.5, 0.1603], ["Ga", 0.5, 0.8333, 0.1603], ["Ga", 0.5, 0.3333, 0.1603], ["Ga", 0.6667, 0.6667, 0.1603], ["Ga", 0.8333, 1.0, 0.1603], ["Ga", 0.6667, 0.1667, 0.1603], ["Ga", 0.8333, 0.5, 0.1603], ["Ga", 0.0, 0.8333, 0.1603], ["Ga", 1.0, 0.3333, 0.1603], ["N", 0.0, 0.5, 0.1734], ["N", 0.1667, 0.8333, 0.1734], ["N", 0.0, 0.0, 0.1734], ["N", 0.1667, 0.3333, 0.1734], ["N", 0.3333, 0.6667, 0.1734], ["N", 0.3333, 0.1667, 0.1734], ["N", 0.5, 0.5, 0.1734], ["N", 0.6667, 0.8333, 0.1734], ["N", 0.5, 0.0, 0.1734], ["N", 0.6667, 0.3333, 0.1734], ["N", 0.8333, 0.6667, 0.1734], ["N", 0.8333, 0.1667, 0.1734], ["Ga", 0.0, 0.5, 0.2137], ["Ga", 0.1667, 0.8333, 0.2137], ["Ga", 0.0, 0.0, 0.2137], ["Ga", 0.1667, 0.3333, 0.2137], ["Ga", 0.3333, 0.6667, 0.2137], ["Ga", 0.3333, 0.1667, 0.2137], ["Ga", 0.5, 0.5, 0.2137], ["Ga", 0.6667, 0.8333, 0.2137], ["Ga", 0.5, 0.0, 0.2137], ["Ga", 0.6667, 0.3333, 0.2137], ["Ga", 0.8333, 0.6667, 0.2137], ["Ga", 0.8333, 0.1667, 0.2137], ["N", 0.1667, 0.6667, 0.2269], ["N", 0.3333, 1.0, 0.2269], ["N", 0.1667, 0.1667, 0.2269], ["N", 0.3333, 0.5, 0.2269], ["N", 0.5, 0.8333, 0.2269], ["N", 0.5, 0.3333, 0.2269], ["N", 0.6667, 0.6667, 0.2269], ["N", 0.8333, 1.0, 0.2269], ["N", 0.6667, 0.1667, 0.2269], ["N", 0.8333, 0.5, 0.2269], ["N", 0.0, 0.8333, 0.2269], ["N", 1.0, 0.3333, 0.2269], ["H", 0.3333, 1.0, 0.2479], ["H", 0.1667, 0.1667, 0.2479], ["H", 0.3333, 0.5, 0.2479], ["H", 0.5, 0.8333, 0.2479], ["H", 0.6667, 0.6667, 0.2479], ["H", 0.6667, 0.1667, 0.2479], ["H", 0.8333, 0.5, 0.2479], ["H", 0.0, 0.8333, 0.2479], ["H", 1.0, 0.3333, 0.2479], ["O", 0.0887, 0.7419, 0.8649], ["P", 0.1167, 0.558, 0.6349], ["Al", 0.6812, 0.494, 0.6855], ["O", 0.8131, 0.523, 0.6612], ["Al", 0.4193, 0.341, 0.6383], ["Al", 0.872, 0.2324, 0.8912], ["O", 0.5084, 0.7072, 0.6618], ["O", 0.4506, 0.1478, 0.7196], ["O", 0.3255, 0.2268, 0.8843], ["Al", 0.1515, 0.4094, 0.9279], ["P", 0.2299, 0.2776, 0.8191], ["O", 0.668, 0.1283, 0.8125], ["O", 0.9856, 0.2473, 0.9184], ["O", 0.1018, 0.6828, 0.6439], ["O", 0.6803, 0.3547, 0.9649], ["O", 0.5636, 0.1434, 0.9353], ["O", 0.3548, 0.4936, 0.7458], ["O", 0.5321, 0.4829, 0.616], ["O", 0.1545, 0.3089, 0.957], ["P", 0.2167, 0.0867, 0.8954], ["Al", 0.17, 0.8994, 0.9382], ["O", 0.3718, 0.3151, 0.8309], ["P", 0.5434, 0.0522, 0.7933], ["Al", 0.9445, 0.6826, 0.6498], ["O", 0.655, 0.7953, 0.9638], ["O", 0.5065, 0.7477, 0.8938], ["O", 0.0298, 0.9955, 0.7084], ["O", 0.5657, 0.0821, 0.7623], ["O", 0.8341, 0.9747, 0.8171], ["O", 0.3186, 0.5067, 0.9133], ["P", 0.0399, 0.3714, 0.8409], ["O", 0.6074, 0.3809, 0.8692], ["O", 0.9228, 0.2534, 0.8258], ["O", 0.0052, 0.8499, 0.8297], ["Al", 0.622, 0.9211, 0.8828], ["O", 0.5778, 0.9087, 0.8465], ["P", 0.0538, 0.8658, 0.7045], ["O", 0.0882, 0.5262, 0.9263], ["O", 0.7662, 0.1375, 0.9601], ["O", 0.0077, 0.8062, 0.9255], ["Al", 0.4234, 0.5992, 0.6345], ["O", 0.8403, 0.6522, 0.6181], ["O", 0.0482, 0.1958, 0.6534], ["O", 0.6961, 0.6847, 0.9222], ["Al", 0.4418, 0.3674, 0.8636], ["O", 0.1407, 0.9916, 0.8697], ["O", 0.0066, 0.3631, 0.8716], ["Al", 0.3126, 0.3311, 0.7598], ["O", 0.4149, 0.2263, 0.9588], ["O", 0.2061, 0.911, 0.6997], ["O", 0.0075, 0.7888, 0.7323], ["O", 0.7444, 0.2873, 0.8949], ["O", 0.971, 0.7877, 0.6795], ["O", 0.3235, 0.4199, 0.6485], ["O", 0.7991, 0.672, 0.9655], ["P", 0.1402, 0.1579, 0.7096], ["P", 0.088, 0.8505, 0.7635], ["O", 0.5176, 0.6772, 0.713], ["P", 0.3999, 0.5214, 0.7157], ["O", 0.6981, 0.4311, 0.7163], ["O", 0.0225, 0.6047, 0.9682], ["O", 0.6446, 0.9932, 0.9179], ["Al", 0.5335, 0.3304, 0.7275], ["Al", 0.3429, 0.0763, 0.6914], ["O", 0.5578, 0.3756, 0.6597], ["O", 0.4467, 0.5226, 0.8716], ["O", 0.283, 0.4947, 0.6965], ["Al", 0.6967, 0.4709, 0.6319], ["O", 0.1288, 0.1236, 0.8189], ["O", 0.3271, 0.8098, 0.8344], ["O", 0.2192, 0.9186, 0.6153], ["Al", 0.1868, 0.671, 0.8503], ["O", 0.1929, 0.9683, 0.9715], ["P", 0.0266, 0.836, 0.8596], ["O", 0.4803, 0.0288, 0.6134], ["Al", 0.8575, 0.7096, 0.9088], ["Al", 0.167, 0.3619, 0.6714], ["O", 0.2344, 0.9678, 0.7548], ["Al", 0.774, 0.075, 0.8315], ["P", 0.5557, 0.2722, 0.9464], ["O", 0.3768, 0.0497, 0.6571], ["O", 0.953, 0.0183, 0.963], ["P", 0.6937, 0.3919, 0.8944], ["O", 0.1109, 0.1026, 0.9125], ["O", 0.8791, 0.1638, 0.6143], ["O", 0.234, 0.7816, 0.941], ["O", 0.8923, 0.7895, 0.8757], ["O", 0.0094, 0.0311, 0.6144], ["O", 0.1431, 0.2947, 0.6092], ["O", 0.5073, 0.7013, 0.6041], ["P", 0.3856, 0.5989, 0.8876], ["O", 0.5791, 0.3553, 0.9189], ["O", 0.0783, 0.7321, 0.7785], ["P", 0.6699, 0.6718, 0.9533], ["O", 0.1916, 0.1901, 0.7392], ["O", 0.7116, 0.8943, 0.6894], ["O", 0.2696, 0.6127, 0.8736], ["O", 0.5365, 0.5344, 0.9619], ["O", 0.0826, 0.5174, 0.8311], ["O", 0.4462, 0.2862, 0.7601], ["P", 0.6164, 0.7459, 0.6852], ["P", 0.4587, 0.8055, 0.8252], ["O", 0.6817, 0.6523, 0.6816], ["O", 0.2471, 0.5934, 0.9659], ["O", 0.447, 0.6685, 0.8226], ["O", 0.0072, 0.9207, 0.775], ["O", 0.6858, 0.3384, 0.6125], ["O", 0.1746, 0.3528, 0.8395], ["O", 0.0975, 0.4649, 0.659], ["O", 0.5144, 0.9481, 0.9649], ["O", 0.2681, 0.6144, 0.6221], ["O", 0.2824, 0.0198, 0.9125], ["Al", 0.4091, 0.1015, 0.7589], ["O", 0.7811, 0.0763, 0.8715], ["P", 0.6271, 0.0485, 0.9453], ["P", 0.0163, 0.1699, 0.6234], ["P", 0.1475, 0.6307, 0.9499], ["O", 0.3592, 0.1789, 0.617], ["O", 0.0812, 0.2475, 0.7013], ["O", 0.2446, 0.3411, 0.7911], ["P", 0.3588, 0.037, 0.6262], ["Al", 0.9767, 0.9643, 0.8081], ["O", 0.8127, 0.5357, 0.9001], ["Al", 0.0334, 0.1448, 0.9397], ["O", 0.2546, 0.1743, 0.6889], ["O", 0.0077, 0.4783, 0.6127], ["O", 0.5016, 0.8912, 0.7972], ["O", 0.4211, 0.077, 0.7982], ["O", 0.4597, 0.4234, 0.7097]]}, "structure_after_r2scan": {"lattice_angstrom": [[9.567, 5.524, 0.0], [-9.567, 5.524, 0.0], [0.0, 0.0, 48.613]], "sites_fractional": [["Ga", 0.0025, 0.5022, 0.576], ["Ga", 0.1759, 0.8456, 0.5778], ["Ga", 0.9989, 0.0013, 0.5771], ["Ga", 0.1656, 0.3341, 0.5725], ["Ga", 0.3453, 0.6705, 0.5802], ["Ga", 0.3366, 0.1756, 0.5746], ["Ga", 0.5086, 0.5071, 0.5786], ["Ga", 0.6494, 0.8197, 0.5777], ["Ga", 0.5017, 0.0097, 0.5759], ["Ga", 0.6721, 0.3362, 0.5766], ["Ga", 0.8394, 0.6685, 0.5797], ["Ga", 0.8362, 0.1687, 0.5777], ["N", 0.1757, 0.675, 0.5663], ["N", 0.3363, 0.0087, 0.5626], ["N", 0.1664, 0.1647, 0.5623], ["N", 0.3371, 0.5019, 0.5644], ["N", 0.4978, 0.8419, 0.5636], ["N", 0.5037, 0.3377, 0.5632], ["N", 0.6744, 0.6691, 0.5644], ["N", 0.8254, 0.9928, 0.5654], ["N", 0.6718, 0.1683, 0.5638], ["N", 0.8397, 0.507, 0.5634], ["N", 0.0041, 0.8364, 0.5657], ["N", 0.9983, 0.3349, 0.5623], ["Ga", 0.1689, 0.6683, 0.5249], ["Ga", 0.3336, 0.0009, 0.5231], ["Ga", 0.1667, 0.1655, 0.5228], ["Ga", 0.3352, 0.5014, 0.524], ["Ga", 0.4996, 0.8344, 0.5238], ["Ga", 0.5008, 0.3344, 0.5236], ["Ga", 0.6683, 0.6668, 0.5243], ["Ga", 0.8313, 0.9986, 0.5247], ["Ga", 0.6677, 0.1669, 0.5238], ["Ga", 0.8341, 0.5015, 0.5239], ["Ga", 0.9999, 0.8329, 0.5247], ["Ga", 0.9985, 0.3333, 0.5229], ["N", 0.0, 0.5, 0.5106], ["N", 0.1667, 0.8333, 0.5106], ["N", 0.0, 0.0, 0.5106], ["N", 0.1667, 0.3333, 0.5106], ["N", 0.3333, 0.6667, 0.5106], ["N", 0.3333, 0.1667, 0.5106], ["N", 0.5, 0.5, 0.5106], ["N", 0.6667, 0.8333, 0.5106], ["N", 0.5, 0.0, 0.5106], ["N", 0.6667, 0.3333, 0.5106], ["N", 0.8333, 0.6667, 0.5106], ["N", 0.8333, 0.1667, 0.5106], ["Ga", 0.0, 0.5, 0.4703], ["Ga", 0.1667, 0.8333, 0.4703], ["Ga", 0.0, 0.0, 0.4703], ["Ga", 0.1667, 0.3333, 0.4703], ["Ga", 0.3333, 0.6667, 0.4703], ["Ga", 0.3333, 0.1667, 0.4703], ["Ga", 0.5, 0.5, 0.4703], ["Ga", 0.6667, 0.8333, 0.4703], ["Ga", 0.5, 0.0, 0.4703], ["Ga", 0.6667, 0.3333, 0.4703], ["Ga", 0.8333, 0.6667, 0.4703], ["Ga", 0.8333, 0.1667, 0.4703], ["N", 0.1667, 0.6667, 0.4571], ["N", 0.3333, 1.0, 0.4571], ["N", 0.1667, 0.1667, 0.4571], ["N", 0.3333, 0.5, 0.4571], ["N", 0.5, 0.8333, 0.4571], ["N", 0.5, 0.3333, 0.4571], ["N", 0.6667, 0.6667, 0.4571], ["N", 0.8333, 1.0, 0.4571], ["N", 0.6667, 0.1667, 0.4571], ["N", 0.8333, 0.5, 0.4571], ["N", 0.0, 0.8333, 0.4571], ["N", 1.0, 0.3333, 0.4571], ["Ga", 0.1667, 0.6667, 0.4169], ["Ga", 0.3333, 1.0, 0.4169], ["Ga", 0.1667, 0.1667, 0.4169], ["Ga", 0.3333, 0.5, 0.4169], ["Ga", 0.5, 0.8333, 0.4169], ["Ga", 0.5, 0.3333, 0.4169], ["Ga", 0.6667, 0.6667, 0.4169], ["Ga", 0.8333, 1.0, 0.4169], ["Ga", 0.6667, 0.1667, 0.4169], ["Ga", 0.8333, 0.5, 0.4169], ["Ga", 0.0, 0.8333, 0.4169], ["Ga", 1.0, 0.3333, 0.4169], ["N", 0.0, 0.5, 0.4037], ["N", 0.1667, 0.8333, 0.4037], ["N", 0.0, 0.0, 0.4037], ["N", 0.1667, 0.3333, 0.4037], ["N", 0.3333, 0.6667, 0.4037], ["N", 0.3333, 0.1667, 0.4037], ["N", 0.5, 0.5, 0.4037], ["N", 0.6667, 0.8333, 0.4037], ["N", 0.5, 0.0, 0.4037], ["N", 0.6667, 0.3333, 0.4037], ["N", 0.8333, 0.6667, 0.4037], ["N", 0.8333, 0.1667, 0.4037], ["Ga", 0.0, 0.5, 0.3635], ["Ga", 0.1667, 0.8333, 0.3635], ["Ga", 0.0, 0.0, 0.3635], ["Ga", 0.1667, 0.3333, 0.3635], ["Ga", 0.3333, 0.6667, 0.3635], ["Ga", 0.3333, 0.1667, 0.3635], ["Ga", 0.5, 0.5, 0.3635], ["Ga", 0.6667, 0.8333, 0.3635], ["Ga", 0.5, 0.0, 0.3635], ["Ga", 0.6667, 0.3333, 0.3635], ["Ga", 0.8333, 0.6667, 0.3635], ["Ga", 0.8333, 0.1667, 0.3635], ["N", 0.1667, 0.6667, 0.3503], ["N", 0.3333, 1.0, 0.3503], ["N", 0.1667, 0.1667, 0.3503], ["N", 0.3333, 0.5, 0.3503], ["N", 0.5, 0.8333, 0.3503], ["N", 0.5, 0.3333, 0.3503], ["N", 0.6667, 0.6667, 0.3503], ["N", 0.8333, 1.0, 0.3503], ["N", 0.6667, 0.1667, 0.3503], ["N", 0.8333, 0.5, 0.3503], ["N", 0.0, 0.8333, 0.3503], ["N", 1.0, 0.3333, 0.3503], ["H", 0.3333, 1.0, 0.3293], ["H", 0.1667, 0.1667, 0.3293], ["H", 0.3333, 0.5, 0.3293], ["H", 0.5, 0.8333, 0.3293], ["H", 0.6667, 0.6667, 0.3293], ["H", 0.6667, 0.1667, 0.3293], ["H", 0.8333, 0.5, 0.3293], ["H", 0.0, 0.8333, 0.3293], ["H", 1.0, 0.3333, 0.3293], ["Ga", 0.0018, 0.5101, 0.0017], ["Ga", 0.1667, 0.8441, 0.0011], ["Ga", 0.9969, 0.9969, 0.9973], ["Ga", 0.1661, 0.3293, 0.9958], ["Ga", 0.3264, 0.6602, 0.0012], ["Ga", 0.3277, 0.1506, 0.9958], ["Ga", 0.5003, 0.4979, 0.0002], ["Ga", 0.6651, 0.8276, 0.0015], ["Ga", 0.5001, 0.9907, 0.0024], ["Ga", 0.6651, 0.3335, 0.0032], ["Ga", 0.8304, 0.6653, 0.0023], ["Ga", 0.8258, 0.1594, 0.9985], ["N", 0.1694, 0.6755, 0.0148], ["N", 0.3421, 0.0017, 0.0145], ["N", 0.1681, 0.165, 0.0106], ["N", 0.3295, 0.4932, 0.0119], ["N", 0.4962, 0.8229, 0.014], ["N", 0.4938, 0.3281, 0.0126], ["N", 0.6627, 0.662, 0.0154], ["N", 0.8289, 0.9985, 0.0133], ["N", 0.6651, 0.1641, 0.0134], ["N", 0.8322, 0.4993, 0.0144], ["N", 0.9949, 0.8332, 0.0137], ["N", 0.9978, 0.3333, 0.0095], ["Ga", 0.1678, 0.669, 0.0541], ["Ga", 0.3347, 0.0015, 0.0539], ["Ga", 0.1676, 0.1665, 0.0516], ["Ga", 0.3327, 0.4982, 0.0527], ["Ga", 0.4995, 0.8314, 0.0539], ["Ga", 0.4976, 0.3322, 0.0528], ["Ga", 0.6658, 0.6659, 0.0543], ["Ga", 0.8333, 0.9998, 0.0531], ["Ga", 0.6668, 0.166, 0.0537], ["Ga", 0.8334, 0.5005, 0.0542], ["Ga", 0.9993, 0.8341, 0.0535], ["Ga", 0.0001, 0.3326, 0.0521], ["N", 0.0, 0.5, 0.0666], ["N", 0.1667, 0.8333, 0.0666], ["N", 0.0, 0.0, 0.0666], ["N", 0.1667, 0.3333, 0.0666], ["N", 0.3333, 0.6667, 0.0666], ["N", 0.3333, 0.1667, 0.0666], ["N", 0.5, 0.5, 0.0666], ["N", 0.6667, 0.8333, 0.0666], ["N", 0.5, 0.0, 0.0666], ["N", 0.6667, 0.3333, 0.0666], ["N", 0.8333, 0.6667, 0.0666], ["N", 0.8333, 0.1667, 0.0666], ["Ga", 0.0, 0.5, 0.1069], ["Ga", 0.1667, 0.8333, 0.1069], ["Ga", 0.0, 0.0, 0.1069], ["Ga", 0.1667, 0.3333, 0.1069], ["Ga", 0.3333, 0.6667, 0.1069], ["Ga", 0.3333, 0.1667, 0.1069], ["Ga", 0.5, 0.5, 0.1069], ["Ga", 0.6667, 0.8333, 0.1069], ["Ga", 0.5, 0.0, 0.1069], ["Ga", 0.6667, 0.3333, 0.1069], ["Ga", 0.8333, 0.6667, 0.1069], ["Ga", 0.8333, 0.1667, 0.1069], ["N", 0.1667, 0.6667, 0.12], ["N", 0.3333, 1.0, 0.12], ["N", 0.1667, 0.1667, 0.12], ["N", 0.3333, 0.5, 0.12], ["N", 0.5, 0.8333, 0.12], ["N", 0.5, 0.3333, 0.12], ["N", 0.6667, 0.6667, 0.12], ["N", 0.8333, 1.0, 0.12], ["N", 0.6667, 0.1667, 0.12], ["N", 0.8333, 0.5, 0.12], ["N", 0.0, 0.8333, 0.12], ["N", 1.0, 0.3333, 0.12], ["Ga", 0.1667, 0.6667, 0.1603], ["Ga", 0.3333, 1.0, 0.1603], ["Ga", 0.1667, 0.1667, 0.1603], ["Ga", 0.3333, 0.5, 0.1603], ["Ga", 0.5, 0.8333, 0.1603], ["Ga", 0.5, 0.3333, 0.1603], ["Ga", 0.6667, 0.6667, 0.1603], ["Ga", 0.8333, 1.0, 0.1603], ["Ga", 0.6667, 0.1667, 0.1603], ["Ga", 0.8333, 0.5, 0.1603], ["Ga", 0.0, 0.8333, 0.1603], ["Ga", 1.0, 0.3333, 0.1603], ["N", 0.0, 0.5, 0.1734], ["N", 0.1667, 0.8333, 0.1734], ["N", 0.0, 0.0, 0.1734], ["N", 0.1667, 0.3333, 0.1734], ["N", 0.3333, 0.6667, 0.1734], ["N", 0.3333, 0.1667, 0.1734], ["N", 0.5, 0.5, 0.1734], ["N", 0.6667, 0.8333, 0.1734], ["N", 0.5, 0.0, 0.1734], ["N", 0.6667, 0.3333, 0.1734], ["N", 0.8333, 0.6667, 0.1734], ["N", 0.8333, 0.1667, 0.1734], ["Ga", 0.0, 0.5, 0.2137], ["Ga", 0.1667, 0.8333, 0.2137], ["Ga", 0.0, 0.0, 0.2137], ["Ga", 0.1667, 0.3333, 0.2137], ["Ga", 0.3333, 0.6667, 0.2137], ["Ga", 0.3333, 0.1667, 0.2137], ["Ga", 0.5, 0.5, 0.2137], ["Ga", 0.6667, 0.8333, 0.2137], ["Ga", 0.5, 0.0, 0.2137], ["Ga", 0.6667, 0.3333, 0.2137], ["Ga", 0.8333, 0.6667, 0.2137], ["Ga", 0.8333, 0.1667, 0.2137], ["N", 0.1667, 0.6667, 0.2269], ["N", 0.3333, 1.0, 0.2269], ["N", 0.1667, 0.1667, 0.2269], ["N", 0.3333, 0.5, 0.2269], ["N", 0.5, 0.8333, 0.2269], ["N", 0.5, 0.3333, 0.2269], ["N", 0.6667, 0.6667, 0.2269], ["N", 0.8333, 1.0, 0.2269], ["N", 0.6667, 0.1667, 0.2269], ["N", 0.8333, 0.5, 0.2269], ["N", 0.0, 0.8333, 0.2269], ["N", 1.0, 0.3333, 0.2269], ["H", 0.3333, 1.0, 0.2479], ["H", 0.1667, 0.1667, 0.2479], ["H", 0.3333, 0.5, 0.2479], ["H", 0.5, 0.8333, 0.2479], ["H", 0.6667, 0.6667, 0.2479], ["H", 0.6667, 0.1667, 0.2479], ["H", 0.8333, 0.5, 0.2479], ["H", 0.0, 0.8333, 0.2479], ["H", 1.0, 0.3333, 0.2479], ["O", 0.0813, 0.7332, 0.8642], ["P", 0.1152, 0.5692, 0.6362], ["Al", 0.6717, 0.4857, 0.6848], ["O", 0.807, 0.5205, 0.6611], ["Al", 0.4195, 0.3489, 0.6379], ["Al", 0.8716, 0.2317, 0.8908], ["O", 0.507, 0.7298, 0.6635], ["O", 0.4417, 0.1461, 0.7197], ["O", 0.3245, 0.2193, 0.883], ["Al", 0.1517, 0.4062, 0.9272], ["P", 0.2246, 0.2723, 0.8191], ["O", 0.6627, 0.128, 0.8121], ["O", 0.9851, 0.2454, 0.9179], ["O", 0.0937, 0.6885, 0.6459], ["O", 0.6805, 0.3499, 0.9647], ["O", 0.5661, 0.1405, 0.9346], ["O", 0.3589, 0.4975, 0.7465], ["O", 0.5426, 0.4727, 0.6146], ["O", 0.1545, 0.3073, 0.9566], ["P", 0.2145, 0.0817, 0.8948], ["Al", 0.1672, 0.8948, 0.9379], ["O", 0.3679, 0.3108, 0.8303], ["P", 0.537, 0.0512, 0.7932], ["Al", 0.9336, 0.6843, 0.6505], ["O", 0.6557, 0.7934, 0.9638], ["O", 0.5062, 0.7436, 0.8927], ["O", 0.0207, 0.0026, 0.7084], ["O", 0.5577, 0.0789, 0.7622], ["O", 0.8277, 0.9716, 0.8176], ["O", 0.3192, 0.5045, 0.913], ["P", 0.0365, 0.3687, 0.8405], ["O", 0.6063, 0.3792, 0.869], ["O", 0.9181, 0.2513, 0.8255], ["O", 0.999, 0.8452, 0.8296], ["Al", 0.6214, 0.9185, 0.8826], ["O", 0.5755, 0.9123, 0.8466], ["P", 0.0415, 0.8712, 0.7043], ["O", 0.0889, 0.5225, 0.9264], ["O", 0.7658, 0.1323, 0.96], ["O", 0.0049, 0.8037, 0.9253], ["Al", 0.4165, 0.6187, 0.6368], ["O", 0.8388, 0.6532, 0.6179], ["O", 0.0538, 0.2053, 0.6534], ["O", 0.6942, 0.6817, 0.9222], ["Al", 0.4397, 0.3624, 0.8629], ["O", 0.1368, 0.9835, 0.8696], ["O", 0.0031, 0.364, 0.8711], ["Al", 0.3104, 0.3317, 0.76], ["O", 0.4157, 0.2203, 0.9588], ["O", 0.1929, 0.9156, 0.699], ["O", 0.9964, 0.7934, 0.7321], ["O", 0.7424, 0.2844, 0.8945], ["O", 0.9541, 0.79, 0.6799], ["O", 0.3304, 0.4363, 0.6479], ["O", 0.7968, 0.6666, 0.9654], ["P", 0.1336, 0.1641, 0.7098], ["P", 0.0788, 0.8507, 0.7631], ["O", 0.5242, 0.6778, 0.7135], ["P", 0.4035, 0.523, 0.7164], ["O", 0.6943, 0.4284, 0.7157], ["O", 0.0257, 0.6046, 0.9679], ["O", 0.642, 0.9845, 0.9182], ["Al", 0.5319, 0.3281, 0.728], ["Al", 0.3345, 0.0793, 0.6912], ["O", 0.5505, 0.3638, 0.6594], ["O", 0.4433, 0.5165, 0.8709], ["O", 0.2889, 0.4994, 0.6968], ["Al", 0.6937, 0.4625, 0.6315], ["O", 0.1239, 0.1183, 0.8191], ["O", 0.3239, 0.8103, 0.8351], ["O", 0.2122, 0.92, 0.6148], ["Al", 0.1843, 0.6668, 0.8501], ["O", 0.1915, 0.9628, 0.9712], ["P", 0.0212, 0.8295, 0.8593], ["O", 0.4727, 0.0283, 0.6136], ["Al", 0.8551, 0.7059, 0.9086], ["Al", 0.1692, 0.3699, 0.6719], ["O", 0.2246, 0.97, 0.7546], ["Al", 0.7678, 0.073, 0.8314], ["P", 0.5561, 0.2674, 0.9461], ["O", 0.3657, 0.0486, 0.6571], ["O", 0.955, 0.0174, 0.9627], ["P", 0.6917, 0.3889, 0.8942], ["O", 0.1104, 0.1021, 0.9115], ["O", 0.8822, 0.1708, 0.6146], ["O", 0.2332, 0.7787, 0.9396], ["O", 0.8878, 0.7846, 0.8757], ["O", 0.0115, 0.0379, 0.6147], ["O", 0.1466, 0.3016, 0.6091], ["O", 0.5034, 0.6928, 0.6048], ["P", 0.3846, 0.5947, 0.8869], ["O", 0.5769, 0.3505, 0.9188], ["O", 0.0707, 0.7308, 0.7772], ["P", 0.6688, 0.6688, 0.9533], ["O", 0.1859, 0.1953, 0.7392], ["O", 0.7278, 0.8878, 0.6908], ["O", 0.2672, 0.608, 0.8734], ["O", 0.5348, 0.5321, 0.9619], ["O", 0.0835, 0.515, 0.8301], ["O", 0.4423, 0.2847, 0.7604], ["P", 0.6173, 0.7458, 0.6853], ["P", 0.4556, 0.8071, 0.8257], ["O", 0.659, 0.6364, 0.6775], ["O", 0.2515, 0.5963, 0.9656], ["O", 0.445, 0.6705, 0.8234], ["O", 0.9979, 0.9187, 0.7753], ["O", 0.6986, 0.3366, 0.6122], ["O", 0.1688, 0.3458, 0.8398], ["O", 0.102, 0.4755, 0.6598], ["O", 0.513, 0.9468, 0.965], ["O", 0.2681, 0.6341, 0.6236], ["O", 0.2794, 0.0158, 0.9124], ["Al", 0.4008, 0.0985, 0.7589], ["O", 0.7797, 0.0748, 0.8716], ["P", 0.6266, 0.0441, 0.9452], ["P", 0.0196, 0.1773, 0.6234], ["P", 0.1499, 0.6297, 0.9495], ["O", 0.3546, 0.181, 0.6167], ["O", 0.0765, 0.2556, 0.7015], ["O", 0.2366, 0.3355, 0.791], ["P", 0.3513, 0.0381, 0.6262], ["Al", 0.9697, 0.9607, 0.8086], ["O", 0.8104, 0.532, 0.9005], ["Al", 0.0338, 0.1431, 0.9391], ["O", 0.2476, 0.1794, 0.689], ["O", 0.0113, 0.4886, 0.6134], ["O", 0.4958, 0.8904, 0.7975], ["O", 0.4139, 0.0745, 0.7982], ["O", 0.4585, 0.4217, 0.7102]]}, "definitions": "The barrier for holes is the channel's valence edge less the insulator's, and that for electrons is the insulator's conduction edge less the channel's. By our own rule, the glass's valence edge passes over one filled level for every 20 anions, which in oxides usually puts it 0.2 to 0.7 eV under the highest, and with nitrogen can put it further. Its conduction edge passes over up to as many empty levels that are spread over fewer than ten atoms.", "run_times": ["r²SCAN and HSE06 on the channel's crystal (4 atoms): 11 s on 16 vCPUs (Intel Xeon).", "melt, quench and vibrations of the glass with PET-MAD, 6 runs (114 atoms): 1,860 to 2,666 s each on 4 vCPUs (AMD EPYC, Intel Xeon).", "r²SCAN relaxation of the glass in the DFT code, 6 runs (114 atoms): 264 to 468 s each on 16 vCPUs (AMD EPYC, Intel Xeon).", "levels of the glass in the DFT code, once with HSE06 and twice with dielectric-dependent PBE0, 6 runs (114 atoms): 201 to 422 s each on 16 vCPUs (AMD EPYC).", "melt and quench of the insulator on the channel with PET-MAD, 10 runs (297 atoms): 1,258 to 1,915 s each on 16 vCPUs (AMD EPYC).", "r²SCAN relaxation of the stack in the DFT code, 10 runs (387 atoms): 338 to 1,121 s each on 16 vCPUs (AMD EPYC, Intel Xeon)."]}